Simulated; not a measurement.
{"formula": "SnGe3O8", "space_group": "Immm", "property": "core-level binding energy in X-ray photoemission", "of": {"line": "Sn 3d5/2"}, "method": {"name": "HSE06 without the valence electrons' spin–orbit coupling, with a core electron taken out of one atom in a supercell of 48 atoms, and the valence electrons relaxed (ΔSCF)", "program": "dft", "known_error": "In our tests without moments, this calculation in HSE06 put 15 measured lines of elements past Ti too low by 0.4 to 2.8 eV, so only differences between one element's crystals should be set against measurements."}, "notes": ["The hole leaves the supercell charged. The DFT code adds 0.65 eV for its periodic images, with the electrons' permittivity of 4.0 to 4.3 that it gives in r²SCAN.", "Counted from the valence band's top, an energy tells as much of that top as of the atom's charge, and a spectrum that is counted from the Fermi level would lie higher.", "The energies are the calculation's own, with no measured line to set their scale. In the supercell, the DFT code's search for a lower state of the electrons was off. Satellites, vibrations and surfaces are left out.", "The remaining notes are on the crystal's structure and ground state.", "The gap of an oxide of Zn, Cd, In or tetravalent Sn in r²SCAN is often half the real one."], "values": {"binding_energy_from_the_valence_band_top_eV": 481.2, "counted_from": "the valence band's top"}, "structure": {"cell": {"a": 5.914, "b": 6.322, "c": 6.424}, "sites": [["Sn", "2a", 0, 0, 0], ["Ge", "2b", 0, 0.5, 0.5], ["Ge", "4f", 0.2527, 0.5, 0], ["O", "4i", 0, 0, 0.3144], ["O", "4j", 0.5, 0, 0.3107], ["O", "8n", 0.2667, 0.1998, 0]], "relaxed_in": "r²SCAN", "starting_structure": "an ordered model of a disordered alloy, made by putting other elements into a structure from the Materials Project or the Crystallography Open Database and relaxing it with the learned potential PET-OMat"}, "ground_state": {"method": "r²SCAN", "program": "dft", "energy_above_hull_meV_per_atom": 42, "magnetic_order": "none"}, "notes_on_the_results": {"notes": ["The same calculation in plain r²SCAN gives 484.53 eV. Part of that difference is the core's own, and alike in all of the element's crystals."]}, "run_times": {"this_property": ["HSE06 single point (12 atoms, 32 k-points): 15 s on 16 vCPUs (AMD EPYC).", "r²SCAN DFPT permittivity and Born charges with their ground state (12 atoms, 192 k-points, further k-points of its own for the field's response): 22 s on 16 vCPUs (AMD EPYC).", "pydefect, image-charge correction: 1 s on 4 vCPUs (Intel Xeon).", "HSE06 ΔSCF core-level binding energy from a ground state and a spin-polarised core-hole run (48 atoms, 2×2×2 k-mesh): 4.9 min on 16 vCPUs (AMD EPYC).", "r²SCAN single point (12 atoms, 32 k-points): 6 s on 4 vCPUs (AMD EPYC).", "r²SCAN ΔSCF core-level binding energy from a ground state and a spin-polarised core-hole run (48 atoms, 2×2×2 k-mesh): 19 s on 16 vCPUs (AMD EPYC).", "Together these used 94 vCPU-minutes."]}}